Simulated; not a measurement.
{"material": "amorphous Ga₅₂In₃₉Sn₉ oxide", "family": "amorphous oxide semiconductors", "design": {"base": "Ga", "second": "In", "second_percent": 39, "third": "Sn", "third_percent": 9, "fourth": null, "fourth_percent": 0}, "nominal_atomic_percent": {"Ga": 20.43, "In": 15.32, "O": 60.71, "Sn": 3.54}, "method": "One cell of this glass, which learned potentials quenched from the melt and DFT then relaxed. One cell's values scatter about the glass's. Springs kept the hot anions from pairing. So fast a quench leaves more disorder than a real glass has, and the composition may really crystallise or unmix. VASP then calculated the cells in r²SCAN+rVV10 at one k-point, without spin. A cell counts as relaxed if no force is over 0.15 eV/Å. A learned potential proposes how the ions follow a strain or a field, and directions in which it slides are pinned. That can leave one cell's modulus a fifth too high. The moduli are Voigt's averages, an upper bound. Neighbours are counted within 1.32 times the cation's usual distance to its three nearest anions, and their means are over the cations. The mean bond length averages each kind of bond's median. The formation energy is from the elements' crystals and molecules, whose runs had their own cutoff and k-meshes, with no correction. The electrons' responses are plain r²SCAN's. ε∞ is from our DFT code, by perturbation theory on a 3×3×3 mesh, with the cells as VASP had relaxed them. The ions' part of κ is VASP's, with Born charges from a finite field at one k-point. The spectrum is VASP's, of independent electrons on a 3×3×3 mesh, with the empty bands raised by HSE06's shift. Tauc's line is fitted where α is 30,000 to 200,000 per cm, and no gap is given where it ends well below the cells' lowest transitions. The index is at 633 nm, from our DFT code's ε∞, with that spectrum's dispersion.", "check_against_measurements": {"summary": "Against measurements on dense films and bulk glasses of oxides and oxynitrides, this method's mean error, and its root-mean-square error in a change, were: density 1% low and 5% (45 cases); Young's modulus 18% low and 21% (29 cases); index 1% high and 3% (34 cases); dielectric constant κ 3% low and 37% (76 cases); Tauc gap 13% low and 23% (31 cases, and 1 with no value). Over amorphous materials of all sorts, they were 1% high and 2% for 50 bond lengths, and 1% high and 13% for 53 coordination numbers. No formation energy or thermal conductivity was compared. Those cases had ε∞ from VASP's finite field at one k-point, so the index and κ with our DFT code's ε∞ haven't been compared with measurements.", "properties": {"density": {"bar": "met", "least_change_taken_as_resolved": "12%"}, "Young's modulus": {"bar": "missed, with an error in a change of 21% (23% among films), against a bar of 11% and 64% for predicting no change", "least_change_taken_as_resolved": "26%"}, "refractive index": {"bar": "missed, with an error in a change of 4.1% among films, against a bar of 3.5% and 19% for predicting no change", "least_change_taken_as_resolved": "7%"}, "dielectric constant κ": {"bar": "missed, with an error in a change of 37% (45% among films), against a bar of 15% and 90% for predicting no change", "least_change_taken_as_resolved": "57%"}, "mean bond length": {"bar": "missed, with an error in a change of 2.7% among films, against a bar of 2% and 22% for predicting no change", "least_change_taken_as_resolved": "4%"}, "mean coordination number": {"bar": "missed, with an error in a change of 13% (15% among films), against a bar of 10% and 69% for predicting no change", "least_change_taken_as_resolved": "17%"}}}, "atoms_in_the_cell": {"Ga": 20, "In": 16, "O": 60, "Sn": 3}, "density_g_per_cm3": 5.796, "youngs_modulus_gpa": 102.169, "mean_coordination": 4.949, "mean_bond_length_angstrom": 2.016, "formation_energy_ev_per_atom": -1.873, "static_dielectric_constant": 11.289, "refractive_index": 2.013, "bulk_modulus_gpa": 100.952, "shear_modulus_gpa": 38.371, "electronic_dielectric_constant": 3.872, "hse06_gap_between_levels_at_gamma_ev": 2.496, "failures": [], "structure_from_the_learned_potential": {"cubic_cell_side_angstrom": 10.947, "positions_angstrom": {"Ga": [[1.817, 7.448, 10.841], [10.193, 5.409, 10.001], [0.549, 10.64, 10.845], [0.206, 0.726, 6.27], [4.872, 7.672, 9.792], [3.564, 0.715, 9.543], [9.262, 0.874, 8.663], [4.088, 9.321, 7.005], [2.349, 6.697, 7.728], [8.768, 1.026, 0.726], [10.49, 4.424, 3.939], [7.714, 3.571, 9.671], [7.884, 8.873, 1.43], [5.227, 4.894, 3.275], [5.064, 6.164, 6.717], [2.352, 9.999, 3.808], [3.841, 7.568, 1.948], [7.759, 7.115, 8.704], [3.335, 1.037, 6.455], [5.056, 3.405, 5.837]], "In": [[7.456, 8.475, 6.123], [0.505, 1.862, 2.672], [1.744, 3.713, 6.032], [6.828, 0.661, 6.034], [10.61, 8.578, 8.158], [2.204, 4.708, 1.713], [8.138, 6.492, 3.72], [3.846, 2.016, 3.328], [5.903, 0.283, 1.352], [10.751, 7.721, 1.866], [6.724, 10.182, 9.254], [6.866, 5.702, 0.713], [0.294, 7.387, 5.005], [1.507, 3.017, 10.02], [5.608, 9.376, 3.925], [9.738, 9.974, 4.3]], "O": [[6.662, 7.29, 10.227], [5.147, 1.645, 6.611], [5.173, 0.363, 10.395], [0.274, 6.338, 0.28], [9.981, 1.814, 7.282], [8.601, 1.946, 10.075], [5.136, 6.297, 1.989], [1.129, 3.091, 1.112], [10.789, 0.832, 4.447], [10.479, 6.22, 3.406], [3.383, 2.677, 5.252], [7.57, 0.591, 7.99], [9.21, 7.902, 5.056], [5.165, 0.443, 3.252], [1.626, 1.717, 6.819], [10.898, 3.98, 9.148], [8.128, 2.127, 5.285], [9.68, 3.128, 2.883], [4.261, 6.333, 8.74], [10.368, 10.473, 9.329], [6.005, 4.142, 10.267], [0.717, 7.109, 6.876], [6.773, 6.755, 7.177], [9.553, 6.823, 8.931], [8.562, 4.829, 10.716], [6.154, 9.198, 1.872], [7.946, 4.039, 7.946], [1.912, 0.808, 10.364], [3.406, 2.513, 9.065], [1.648, 7.832, 9.047], [7.057, 4.755, 2.604], [5.83, 3.036, 4.122], [10.492, 0.703, 1.109], [5.242, 4.364, 7.397], [8.164, 8.877, 8.128], [3.667, 7.543, 6.589], [7.502, 1.631, 1.918], [2.803, 4.765, 10.538], [4.804, 5.23, 5.058], [5.641, 9.723, 6.061], [0.788, 8.943, 3.731], [7.717, 10.234, 4.752], [3.045, 10.38, 5.485], [6.51, 7.546, 4.432], [1.32, 3.862, 3.745], [0.925, 8.992, 0.582], [8.497, 4.644, 4.763], [7.816, 10.361, 0.165], [8.316, 7.084, 1.628], [2.148, 6.776, 1.892], [2.271, 0.683, 2.901], [9.416, 9.333, 2.322], [5.181, 9.003, 8.615], [3.984, 3.818, 2.365], [10.621, 9.924, 6.464], [3.689, 8.834, 3.237], [3.388, 10.79, 7.944], [2.553, 4.875, 7.516], [10.731, 4.295, 5.839], [3.657, 8.029, 0.145]], "Sn": [[7.76, 3.022, 3.475], [9.046, 3.48, 6.493], [4.242, 4.339, 9.168]]}}, "structure_relaxed_by_dft": {"cubic_cell_side_angstrom": 10.922, "positions_angstrom": {"Ga": [[1.821, 7.417, 10.818], [10.171, 5.377, 9.993], [0.558, 10.612, 10.827], [0.211, 0.737, 6.257], [4.874, 7.664, 9.769], [3.569, 0.714, 9.53], [9.251, 0.877, 8.631], [4.066, 9.305, 6.982], [2.342, 6.684, 7.705], [8.741, 1.014, 0.729], [10.461, 4.407, 3.916], [7.695, 3.563, 9.648], [7.852, 8.836, 1.414], [5.2, 4.877, 3.258], [5.062, 6.157, 6.686], [2.33, 9.964, 3.804], [3.847, 7.573, 1.938], [7.76, 7.074, 8.686], [3.326, 1.045, 6.463], [5.037, 3.395, 5.829]], "In": [[7.451, 8.47, 6.119], [0.508, 1.859, 2.646], [1.745, 3.708, 6.007], [6.806, 0.668, 6.003], [10.587, 8.563, 8.142], [2.189, 4.705, 1.7], [8.106, 6.478, 3.718], [3.825, 1.996, 3.31], [5.88, 0.261, 1.354], [10.714, 7.7, 1.858], [6.721, 10.158, 9.22], [6.844, 5.681, 0.717], [0.281, 7.324, 4.986], [1.509, 3.008, 9.977], [5.596, 9.35, 3.928], [9.731, 9.951, 4.29]], "O": [[6.667, 7.285, 10.217], [5.138, 1.644, 6.631], [5.184, 0.366, 10.365], [0.281, 6.3, 0.303], [9.951, 1.84, 7.249], [8.573, 1.937, 10.049], [5.123, 6.275, 1.961], [1.105, 3.098, 1.091], [10.785, 0.839, 4.425], [10.452, 6.196, 3.378], [3.37, 2.656, 5.233], [7.558, 0.588, 7.952], [9.188, 7.874, 5.042], [5.156, 0.432, 3.256], [1.618, 1.738, 6.84], [10.867, 3.954, 9.11], [8.108, 2.141, 5.286], [9.646, 3.105, 2.863], [4.254, 6.326, 8.713], [10.359, 10.451, 9.304], [5.983, 4.132, 10.248], [0.707, 7.1, 6.861], [6.77, 6.744, 7.155], [9.558, 6.805, 8.929], [8.542, 4.804, 10.728], [6.11, 9.149, 1.863], [7.981, 4.139, 7.953], [1.923, 0.817, 10.37], [3.414, 2.51, 9.033], [1.645, 7.825, 9.024], [7.036, 4.732, 2.603], [5.806, 3.012, 4.117], [10.467, 0.691, 1.117], [5.26, 4.355, 7.385], [8.17, 8.854, 8.116], [3.652, 7.525, 6.55], [7.467, 1.619, 1.92], [2.788, 4.775, 10.502], [4.76, 5.219, 5.038], [5.633, 9.712, 6.051], [0.771, 8.902, 3.727], [7.708, 10.219, 4.717], [3.023, 10.364, 5.482], [6.477, 7.515, 4.444], [1.325, 3.84, 3.726], [0.915, 8.96, 0.583], [8.47, 4.64, 4.754], [7.79, 10.327, 0.167], [8.297, 7.049, 1.63], [2.155, 6.768, 1.901], [2.261, 0.662, 2.869], [9.378, 9.308, 2.321], [5.179, 8.988, 8.576], [3.964, 3.792, 2.339], [10.591, 9.909, 6.451], [3.679, 8.801, 3.263], [3.35, 10.754, 7.943], [2.558, 4.856, 7.495], [10.716, 4.322, 5.823], [3.653, 8.045, 0.14]], "Sn": [[7.73, 3.003, 3.467], [9.028, 3.512, 6.485], [4.233, 4.336, 9.141]]}}, "run_times": ["r²SCAN response to a field in our DFT code, 4 runs (99 to 102 atoms): 28 to 34 s each on one H100."]}